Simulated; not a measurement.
{"formula": "K2ZrF6", "space_group": "Cmcm", "property": "orbital make-up of the electronic states", "method": {"name": "r²SCAN, with Löwdin's projections of the states", "program": "our DFT code", "known_error": "In our tests on 61 crystals, our DFT code and VASP agreed within 0.05 eV on a centre and 1 point on a share nine times in ten, but another choice of orbitals often changes a share by 10 to 60% of itself, and typically moves a centre by 0.1 eV, or by 0.3 for an early metal's d and 0.7 for a metal's p."}, "notes": ["Our DFT code projects the states on free atoms' orbitals, made orthogonal by Löwdin's method, and our own script averages over energy, so counts and shares are approximate.", "A shell's centre is the mean energy of the middle 80% of its filled states, over all its element's atoms, and its marks are the means around their 10% and 90% points. Its count includes its share of the bonds, so a formally empty shell has one too.", "What a shell has below the lowest energy that is counted, as in the 2s bands of N, O and F, is left out, so its count can be short.", "Energies are from the valence-band top, and states are counted down to −12 eV, or −17 for K 3p. A shell may have gaps between its marks, so its centre is a mean and needn't be a level. Weight in a distant band can pull a mark far out, and the centre too.", "The shares of the highest filled and the lowest empty state are means over any states that are degenerate with them. Those within 0.3 eV can differ, since a flatter band nearby can outweigh that state.", "The rest of the states lies in shells that aren't named, such as most elements' outer s, or in no orbital, as between the atoms. Most metals' empty p shells aren't projected on, so their neighbours' counts and shares take in part of that weight.", "The remaining notes are on the crystal's structure and ground state.", "A measured crystal that otherwise matches it is reported with a distortion to a lower symmetry, which the calculated one lacks.", "The gap of a halide in r²SCAN is typically 25 to 35% too narrow, by our tests."], "structure": {"cell": {"a": 6.569, "b": 11.459, "c": 6.872}, "sites": [["K", "8f", 0, 0.1553, -0.0001], ["Zr", "4c", 0, 0.5521, 0.25], ["F", "8f", 0, 0.3996, 0.0476], ["F", "8g", 0.1905, 0.6995, 0.25], ["F", "8g", 0.2071, 0.9917, 0.25]], "relaxed_in": "r²SCAN", "starting_structure": "a calculated one from the Materials Project"}, "values": {"filled_shells": {"K 3p": {"electrons_per_atom": 6.0, "centre_eV": -9.52, "lower_mark_eV": -9.7, "upper_mark_eV": -9.3}, "Zr 4d": {"electrons_per_atom": 1.5, "centre_eV": -2.95, "lower_mark_eV": -3.8, "upper_mark_eV": -1.6}, "F 2p": {"electrons_per_atom": 5.6, "centre_eV": -1.61, "lower_mark_eV": -3.2, "upper_mark_eV": -0.4}}, "shares_within_0.3_eV_of_the_valence_band_top_percent": {"F 2p": 99, "the rest": 1}, "shares_within_0.3_eV_of_the_conduction_band_bottom_percent": {"Zr 4d": 83, "F 2p": 14, "the rest": 3}, "shares_of_the_highest_filled_state_percent": {"F 2p": 99, "the rest": 1}, "shares_of_the_lowest_empty_state_percent": {"Zr 4d": 89, "F 2p": 10, "the rest": 1}}, "ground_state": {"method": "r²SCAN", "program": "our DFT code", "energy_above_hull_meV_per_atom": 0, "magnetic_order": "none"}, "notes_on_the_results": {"notes": ["The highest energy at which K 3p holds most of the states is −9.20 eV, and the next band begins 5.20 eV above that."]}, "run_times": {"this_property": ["Our DFT code, r²SCAN single point with density of states (18 atoms, 100 k-points, 800-point k-mesh for the density of states): 17 s on 16 vCPUs (AMD EPYC)."]}}